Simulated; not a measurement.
{"formula": "Cu3Nb(PO4)4", "space_group": "Pm", "property": "magnetic ground state among collinear orders", "method": {"name": "r²SCAN", "program": "dft", "known_error": "On oxides and halides that come out as metals without a U in our tests, it told rightly whether a magnet has a net moment or is an antiferromagnet in 25 of 44, and gave moments to 32 of 38 that have no magnetic order. Its competing phases and elements may have used any of our builds. Put on one zero, their energies agreed within 0.13 meV per atom in nine of ten, but about one magnetic run in fifty ended in another state."}, "notes": ["The moments are spins alone, and a site's is that within a sphere whose radius is about 0.4 of its atom's shortest bond.", "A label such as Cu1 counts that element's sites, in the structure's order.", "Without a U, r²SCAN can turn an insulating oxide or halide with moments into a metal.", "r²SCAN can give a metal moments that are too large, or that the real one lacks, and can choose the wrong order."], "caution": "Some of these results are doubtful; see the notes after them.", "structure": {"cell": {"a": 4.863, "b": 5.905, "c": 9.736, "beta": 90.91}, "sites": [["Cu", "1a", 0, 0, 0], ["Cu", "1a", 0.3284, 0, 0.5214], ["Cu", "1b", 0.522, 0.5, 0.9502], ["Nb", "1b", 0.8806, 0.5, 0.445], ["P", "1a", 0.5382, 0, 0.8234], ["P", "1a", 0.8519, 0, 0.3136], ["P", "1b", 0.0495, 0.5, 0.1206], ["P", "1b", 0.3077, 0.5, 0.6411], ["O", "1a", 0.1565, 0, 0.3478], ["O", "1a", 0.2289, 0, 0.8438], ["O", "1a", 0.58, 0, 0.6669], ["O", "1a", 0.779, 0, 0.1642], ["O", "1b", 0.0963, 0.5, 0.2852], ["O", "1b", 0.2808, 0.5, 0.7918], ["O", "1b", 0.6035, 0.5, 0.5902], ["O", "1b", 0.7385, 0.5, 0.1109], ["O", "2c", 0.1951, 0.2924, 0.0626], ["O", "2c", 0.147, 0.3041, 0.5648], ["O", "2c", 0.6957, 0.2022, 0.8913], ["O", "2c", 0.7145, 0.2106, 0.3878]], "relaxed_in": "r²SCAN", "starting_structure": "a calculated one from the Materials Project"}, "values": {"magnetic_order": "ferrimagnetic", "kind_of_order_is_decided_in_this_method": false, "net_moment_μB_per_formula_unit": 2.0, "magnetisation_T": 0.083, "site_moments_μB": {"Cu1": 0.95, "Cu2": -0.67, "Cu3": 0.86, "O1": -0.05, "O2": 0.11, "O4": 0.04, "O6": 0.04, "O8": 0.09, "O9": 0.12, "O10": -0.03, "O11": 0.17}, "spin_polarisation_at_fermi_level_percent": -100, "whole_band_gap_of_the_insulating_spin_eV": 1.11, "list_of_orders": [{"order": "the ground state's order (spins opposed in none of the Cu1–Cu3 pairs at 3.78 Å, none at 3.93 Å and all of the Cu1–Cu2 pairs at 4.95 Å)", "energy_meV_per_magnetic_atom": -5.4}, {"order": "parallel spins", "energy_meV_per_magnetic_atom": 0}, {"order": "spins opposed in all of the Cu1–Cu3 pairs at 3.78 Å, none at 3.93 Å and all of the Cu1–Cu2 pairs at 4.95 Å", "energy_meV_per_magnetic_atom": 1.0}]}, "ground_state": {"method": "r²SCAN", "program": "dft", "energy_above_hull_meV_per_atom": 79}, "notes_on_the_results": {"notes": ["By their coarse meshes of k-points, the list's energies can be several meV off.", "The polarisation is averaged over about 0.1 eV, and is negative since it favours the minority spin.", "The magnetic order is undecided, since the lowest states are too close to rank with confidence. One of them has opposed spins and no net moment, and the values are for another. Spins are parallel out to 4.86 Å, and opposed in all of the Cu1–Cu2 pairs at 4.95 Å and in all of the Cu2–Cu3 pairs at 5.19 Å.", "No state is clearly lower than this one, of those found from 15 collinear starts. The list's distances and energies, per Cu, are from rougher runs with fewer k-points, on the structure relaxed from parallel spins. With the full k-points, and relaxed only where that promised a gain, this state lies 5.4 meV per Cu below parallel spins. Relaxing this order promised next to no gain, so its structure is the one to which the parallel start relaxed. The gap depends on the order: in r²SCAN and on the same k-points, another state, with opposed spins and no net moment, has a gap of 0.21 eV. The list leaves out further states, from +8.4 up.", "It is a half-metal, with its gap in the majority spin."]}}